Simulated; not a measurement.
{"formula": "GdNiSb", "space_group": "F-43m", "property": "altermagnetism and spin splitting", "method": {"name": "r²SCAN", "program": "dft", "known_error": "Its classing of a given order agreed with a second analysis for all 137 antiferromagnets in our tests, so it is as sure as the calculated order and structure."}, "notes": ["In the calculated order, spins are opposed in half of the Gd–Gd pairs at 4.51 Å and in all at 6.37 Å. The real crystal's pattern can be another.", "The values leave out spin–orbit coupling.", "The remaining notes are on the crystal's structure and ground state.", "r²SCAN can choose the wrong magnetic order, or give one to a crystal that really has none."], "caution": "The crystal's structure or ground state is in some doubt; see the notes after the results.", "structure": {"cell": {"a": 6.374}, "sites": [["Gd", "4a", 0, 0, 0], ["Ni", "4c", 0.25, 0.25, 0.25], ["Sb", "4b", 0.5, 0.5, 0.5]], "relaxed_in": "r²SCAN", "starting_structure": "a calculated one from the Materials Project"}, "values": {"is_altermagnet": false, "largest_spin_moment_within_a_sphere_μB": 7.04}, "ground_state": {"method": "r²SCAN", "program": "dft", "energy_above_hull_meV_per_atom": 0, "magnetic_order": "antiferromagnetic"}, "notes_on_the_results": {"notes": ["It isn't an altermagnet, since a translation takes one spin's atoms to the other's, which makes the two spins' bands the same at every k-point. None of the orders that were searched is one.", "The remaining notes are on the crystal's structure and ground state.", "Learned potentials relaxed some other structures of this formula and put them higher, and DFT didn't calculate them, so one may still be lower.", "Without spin–orbit coupling, a narrow gap in r²SCAN of a compound of Sb, Te, Hg or Tl can be too wide as well as too narrow."]}}